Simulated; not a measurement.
{"material": "amorphous Lu₂O₃ on GaN", "family": "amorphous insulators on GaN and silicon carbide", "design": {"channel": "GaN", "host": "Lu", "guest": null, "share": 0.3, "nitrogen": 0}, "what": "one periodic stack of partly crystallised Lu₂O₃ and GaN(0001), with two interfaces", "formula": "Ga120Lu42H18N120O72", "method": "Quenched from the melt with the learned potential PET-MAD, and partly relaxed in r²SCAN with the channel's inner planes held. The barriers use this stack's line-up, HSE06 edges for the channel, and dielectric-dependent PBE0 edges for the vibrating glass. The channel is two mirrored halves, whose backs are capped with hydrogen and face each other across a gap.", "check_against_measurements": {"summary": "Barriers for holes were compared with 18 photoemission values from three groups, mostly of simple oxides on GaN. A change of insulator within one group's values was 0.63 eV off, against 1.03 eV for predicting no change, but among the metal oxides alone it was hardly better than predicting no change. Barriers for electrons failed the same check (1.6 eV off, no better than no change), and oxynitrides, the interface's own dipole and the other properties are unchecked.", "properties": {"barrier for holes": {"bar": "missed, with an error in a change of 0.63 eV, where 0.5 was allowed and predicting no change gives 1.03", "least_change_taken_as_resolved": "0.65 eV"}}, "failed": {"barrier for electrons": "an error in a change of 1.63 eV, against a bar of 0.50 and 1.60 for predicting no change"}}, "known_limit": "Against 12 measured cases on GaN and SiC, ten of this method's conduction edges were within about 0.8 eV, as often high as low. MgO's was about 3 eV too low, and that of an oxide of Al and Ti 1.5 eV too high. So a change in the barrier for electrons between insulators was no better than predicting none.", "caveats": ["By our own rule, a cell is partly crystallised if its cations' strongest Bragg peak is over half a perfect crystal's. Glassy ones have 0.15 to 0.4 of it, and some lie between.", "The hybrid's gaps of these glasses can miss those of real films by about 2 eV either way. Silica's is 9.9 eV against a measured 8.9 (Afanas'ev and Stesmans, 2000), and MgO's barriers on GaN are 2.3 eV for holes and 0.1 for electrons, against a measured 1.2 and 2.8 (Supardan and colleagues, 2019)."], "quench_ps": 13.8, "partly_crystallised": true, "strongest_bragg_peak_of_the_cations": 0.532, "barriers_ev": {"electrons": 1.443, "holes": 0.897}, "r2scan_gap_at_one_k_point_ev": 2.29, "largest_force_left_ev_angstrom": 0.087, "structure_from_learned_potential": {"lattice_angstrom": [[9.567, 5.524, 0.0], [-9.567, 5.524, 0.0], [0.0, 0.0, 45.168]], "sites_fractional": [["Ga", 0.9894, 0.492, 0.6199], ["Ga", 0.1642, 0.8277, 0.6204], ["Ga", 0.9942, 0.9915, 0.6209], ["Ga", 0.1619, 0.3307, 0.6206], ["Ga", 0.3297, 0.6619, 0.6201], ["Ga", 0.3276, 0.159, 0.621], ["Ga", 0.4935, 0.4932, 0.6208], ["Ga", 0.6611, 0.8245, 0.6206], ["Ga", 0.4969, 0.9941, 0.6224], ["Ga", 0.6576, 0.326, 0.6199], ["Ga", 0.8269, 0.659, 0.6206], ["Ga", 0.8299, 0.16, 0.6204], ["N", 0.16, 0.6586, 0.6069], ["N", 0.3314, 0.9954, 0.607], ["N", 0.1614, 0.1615, 0.6077], ["N", 0.3292, 0.4951, 0.6065], ["N", 0.497, 0.8287, 0.6069], ["N", 0.4918, 0.326, 0.6065], ["N", 0.6611, 0.6598, 0.6066], ["N", 0.8284, 0.9923, 0.6071], ["N", 0.6623, 0.1602, 0.6071], ["N", 0.825, 0.4929, 0.6063], ["N", 0.996, 0.8268, 0.6068], ["N", 0.9948, 0.3277, 0.6063], ["Ga", 0.166, 0.6657, 0.5636], ["Ga", 0.3337, 0.9997, 0.5638], ["Ga", 0.1662, 0.1661, 0.5639], ["Ga", 0.3331, 0.4995, 0.5634], ["Ga", 0.4999, 0.8333, 0.5637], ["Ga", 0.499, 0.3325, 0.5634], ["Ga", 0.666, 0.6658, 0.5635], ["Ga", 0.8329, 0.999, 0.5636], ["Ga", 0.666, 0.1655, 0.5638], ["Ga", 0.8323, 0.4993, 0.5633], ["Ga", 0.9995, 0.8325, 0.5636], ["Ga", 0.9995, 0.3327, 0.5633], ["N", 0.0, 0.5, 0.5495], ["N", 0.1667, 0.8333, 0.5495], ["N", 0.0, 0.0, 0.5495], ["N", 0.1667, 0.3333, 0.5495], ["N", 0.3333, 0.6667, 0.5495], ["N", 0.3333, 0.1667, 0.5495], ["N", 0.5, 0.5, 0.5495], ["N", 0.6667, 0.8333, 0.5495], ["N", 0.5, 0.0, 0.5495], ["N", 0.6667, 0.3333, 0.5495], ["N", 0.8333, 0.6667, 0.5495], ["N", 0.8333, 0.1667, 0.5495], ["Ga", 0.0, 0.5, 0.5062], ["Ga", 0.1667, 0.8333, 0.5062], ["Ga", 0.0, 0.0, 0.5062], ["Ga", 0.1667, 0.3333, 0.5062], ["Ga", 0.3333, 0.6667, 0.5062], ["Ga", 0.3333, 0.1667, 0.5062], ["Ga", 0.5, 0.5, 0.5062], ["Ga", 0.6667, 0.8333, 0.5062], ["Ga", 0.5, 0.0, 0.5062], ["Ga", 0.6667, 0.3333, 0.5062], ["Ga", 0.8333, 0.6667, 0.5062], ["Ga", 0.8333, 0.1667, 0.5062], ["N", 0.1667, 0.6667, 0.492], ["N", 0.3333, 1.0, 0.492], ["N", 0.1667, 0.1667, 0.492], ["N", 0.3333, 0.5, 0.492], ["N", 0.5, 0.8333, 0.492], ["N", 0.5, 0.3333, 0.492], ["N", 0.6667, 0.6667, 0.492], ["N", 0.8333, 1.0, 0.492], ["N", 0.6667, 0.1667, 0.492], ["N", 0.8333, 0.5, 0.492], ["N", 0.0, 0.8333, 0.492], ["N", 1.0, 0.3333, 0.492], ["Ga", 0.1667, 0.6667, 0.4487], ["Ga", 0.3333, 1.0, 0.4487], ["Ga", 0.1667, 0.1667, 0.4487], ["Ga", 0.3333, 0.5, 0.4487], ["Ga", 0.5, 0.8333, 0.4487], ["Ga", 0.5, 0.3333, 0.4487], ["Ga", 0.6667, 0.6667, 0.4487], ["Ga", 0.8333, 1.0, 0.4487], ["Ga", 0.6667, 0.1667, 0.4487], ["Ga", 0.8333, 0.5, 0.4487], ["Ga", 0.0, 0.8333, 0.4487], ["Ga", 1.0, 0.3333, 0.4487], ["N", 0.0, 0.5, 0.4345], ["N", 0.1667, 0.8333, 0.4345], ["N", 0.0, 0.0, 0.4345], ["N", 0.1667, 0.3333, 0.4345], ["N", 0.3333, 0.6667, 0.4345], ["N", 0.3333, 0.1667, 0.4345], ["N", 0.5, 0.5, 0.4345], ["N", 0.6667, 0.8333, 0.4345], ["N", 0.5, 0.0, 0.4345], ["N", 0.6667, 0.3333, 0.4345], ["N", 0.8333, 0.6667, 0.4345], ["N", 0.8333, 0.1667, 0.4345], ["Ga", 0.0, 0.5, 0.3912], ["Ga", 0.1667, 0.8333, 0.3912], ["Ga", 0.0, 0.0, 0.3912], ["Ga", 0.1667, 0.3333, 0.3912], ["Ga", 0.3333, 0.6667, 0.3912], ["Ga", 0.3333, 0.1667, 0.3912], ["Ga", 0.5, 0.5, 0.3912], ["Ga", 0.6667, 0.8333, 0.3912], ["Ga", 0.5, 0.0, 0.3912], ["Ga", 0.6667, 0.3333, 0.3912], ["Ga", 0.8333, 0.6667, 0.3912], ["Ga", 0.8333, 0.1667, 0.3912], ["N", 0.1667, 0.6667, 0.377], ["N", 0.3333, 1.0, 0.377], ["N", 0.1667, 0.1667, 0.377], ["N", 0.3333, 0.5, 0.377], ["N", 0.5, 0.8333, 0.377], ["N", 0.5, 0.3333, 0.377], ["N", 0.6667, 0.6667, 0.377], ["N", 0.8333, 1.0, 0.377], ["N", 0.6667, 0.1667, 0.377], ["N", 0.8333, 0.5, 0.377], ["N", 0.0, 0.8333, 0.377], ["N", 1.0, 0.3333, 0.377], ["H", 0.3333, 1.0, 0.3544], ["H", 0.1667, 0.1667, 0.3544], ["H", 0.3333, 0.5, 0.3544], ["H", 0.5, 0.8333, 0.3544], ["H", 0.6667, 0.6667, 0.3544], ["H", 0.6667, 0.1667, 0.3544], ["H", 0.8333, 0.5, 0.3544], ["H", 0.0, 0.8333, 0.3544], ["H", 1.0, 0.3333, 0.3544], ["Ga", 0.0001, 0.4965, 0.0016], ["Ga", 0.171, 0.8374, 0.001], ["Ga", 0.9997, 0.9983, 0.9983], ["Ga", 0.1669, 0.3293, 0.9984], ["Ga", 0.3339, 0.6667, 0.0079], ["Ga", 0.3344, 0.1656, 0.9989], ["Ga", 0.5008, 0.5, 0.9998], ["Ga", 0.6681, 0.834, 0.9998], ["Ga", 0.5042, 0.004, 0.9984], ["Ga", 0.6677, 0.3355, 0.9986], ["Ga", 0.8337, 0.6666, 0.0025], ["Ga", 0.8359, 0.1679, 0.9993], ["N", 0.1667, 0.6673, 0.015], ["N", 0.3376, 0.0019, 0.014], ["N", 0.1677, 0.1644, 0.0135], ["N", 0.3325, 0.4981, 0.0139], ["N", 0.5013, 0.8354, 0.0138], ["N", 0.4994, 0.3329, 0.0137], ["N", 0.6657, 0.6668, 0.0147], ["N", 0.8342, 0.0006, 0.0138], ["N", 0.6696, 0.169, 0.0136], ["N", 0.8341, 0.4987, 0.0146], ["N", 0.0025, 0.8347, 0.0144], ["N", 0.0029, 0.3318, 0.0143], ["Ga", 0.165, 0.6668, 0.0587], ["Ga", 0.3346, 0.0011, 0.0573], ["Ga", 0.1668, 0.1659, 0.0568], ["Ga", 0.333, 0.4974, 0.0581], ["Ga", 0.5024, 0.836, 0.0581], ["Ga", 0.5, 0.3326, 0.057], ["Ga", 0.6664, 0.6667, 0.0577], ["Ga", 0.8343, 0.0007, 0.0571], ["Ga", 0.6676, 0.1675, 0.0569], ["Ga", 0.8326, 0.499, 0.0578], ["Ga", 0.0005, 0.8344, 0.0576], ["Ga", 0.0003, 0.3323, 0.0574], ["N", 0.0, 0.5, 0.0717], ["N", 0.1667, 0.8333, 0.0717], ["N", 0.0, 0.0, 0.0717], ["N", 0.1667, 0.3333, 0.0717], ["N", 0.3333, 0.6667, 0.0717], ["N", 0.3333, 0.1667, 0.0717], ["N", 0.5, 0.5, 0.0717], ["N", 0.6667, 0.8333, 0.0717], ["N", 0.5, 0.0, 0.0717], ["N", 0.6667, 0.3333, 0.0717], ["N", 0.8333, 0.6667, 0.0717], ["N", 0.8333, 0.1667, 0.0717], ["Ga", 0.0, 0.5, 0.115], ["Ga", 0.1667, 0.8333, 0.115], ["Ga", 0.0, 0.0, 0.115], ["Ga", 0.1667, 0.3333, 0.115], ["Ga", 0.3333, 0.6667, 0.115], ["Ga", 0.3333, 0.1667, 0.115], ["Ga", 0.5, 0.5, 0.115], ["Ga", 0.6667, 0.8333, 0.115], ["Ga", 0.5, 0.0, 0.115], ["Ga", 0.6667, 0.3333, 0.115], ["Ga", 0.8333, 0.6667, 0.115], ["Ga", 0.8333, 0.1667, 0.115], ["N", 0.1667, 0.6667, 0.1292], ["N", 0.3333, 1.0, 0.1292], ["N", 0.1667, 0.1667, 0.1292], ["N", 0.3333, 0.5, 0.1292], ["N", 0.5, 0.8333, 0.1292], ["N", 0.5, 0.3333, 0.1292], ["N", 0.6667, 0.6667, 0.1292], ["N", 0.8333, 1.0, 0.1292], ["N", 0.6667, 0.1667, 0.1292], ["N", 0.8333, 0.5, 0.1292], ["N", 0.0, 0.8333, 0.1292], ["N", 1.0, 0.3333, 0.1292], ["Ga", 0.1667, 0.6667, 0.1725], ["Ga", 0.3333, 1.0, 0.1725], ["Ga", 0.1667, 0.1667, 0.1725], ["Ga", 0.3333, 0.5, 0.1725], ["Ga", 0.5, 0.8333, 0.1725], ["Ga", 0.5, 0.3333, 0.1725], ["Ga", 0.6667, 0.6667, 0.1725], ["Ga", 0.8333, 1.0, 0.1725], ["Ga", 0.6667, 0.1667, 0.1725], ["Ga", 0.8333, 0.5, 0.1725], ["Ga", 0.0, 0.8333, 0.1725], ["Ga", 1.0, 0.3333, 0.1725], ["N", 0.0, 0.5, 0.1867], ["N", 0.1667, 0.8333, 0.1867], ["N", 0.0, 0.0, 0.1867], ["N", 0.1667, 0.3333, 0.1867], ["N", 0.3333, 0.6667, 0.1867], ["N", 0.3333, 0.1667, 0.1867], ["N", 0.5, 0.5, 0.1867], ["N", 0.6667, 0.8333, 0.1867], ["N", 0.5, 0.0, 0.1867], ["N", 0.6667, 0.3333, 0.1867], ["N", 0.8333, 0.6667, 0.1867], ["N", 0.8333, 0.1667, 0.1867], ["Ga", 0.0, 0.5, 0.23], ["Ga", 0.1667, 0.8333, 0.23], ["Ga", 0.0, 0.0, 0.23], ["Ga", 0.1667, 0.3333, 0.23], ["Ga", 0.3333, 0.6667, 0.23], ["Ga", 0.3333, 0.1667, 0.23], ["Ga", 0.5, 0.5, 0.23], ["Ga", 0.6667, 0.8333, 0.23], ["Ga", 0.5, 0.0, 0.23], ["Ga", 0.6667, 0.3333, 0.23], ["Ga", 0.8333, 0.6667, 0.23], ["Ga", 0.8333, 0.1667, 0.23], ["N", 0.1667, 0.6667, 0.2442], ["N", 0.3333, 1.0, 0.2442], ["N", 0.1667, 0.1667, 0.2442], ["N", 0.3333, 0.5, 0.2442], ["N", 0.5, 0.8333, 0.2442], ["N", 0.5, 0.3333, 0.2442], ["N", 0.6667, 0.6667, 0.2442], ["N", 0.8333, 1.0, 0.2442], ["N", 0.6667, 0.1667, 0.2442], ["N", 0.8333, 0.5, 0.2442], ["N", 0.0, 0.8333, 0.2442], ["N", 1.0, 0.3333, 0.2442], ["H", 0.3333, 1.0, 0.2668], ["H", 0.1667, 0.1667, 0.2668], ["H", 0.3333, 0.5, 0.2668], ["H", 0.5, 0.8333, 0.2668], ["H", 0.6667, 0.6667, 0.2668], ["H", 0.6667, 0.1667, 0.2668], ["H", 0.8333, 0.5, 0.2668], ["H", 0.0, 0.8333, 0.2668], ["H", 1.0, 0.3333, 0.2668], ["O", 0.7932, 0.8198, 0.9009], ["Lu", 0.4966, 0.3447, 0.9318], ["Lu", 0.8242, 0.9924, 0.9316], ["O", 0.574, 0.82, 0.7805], ["Lu", 0.1635, 0.1502, 0.9305], ["O", 0.3568, 0.8434, 0.8981], ["O", 0.334, 0.1588, 0.9573], ["Lu", 0.888, 0.6581, 0.8112], ["O", 0.1658, 0.8296, 0.661], ["O", 0.3156, 0.3083, 0.716], ["O", 0.3204, 0.8767, 0.7767], ["O", 0.8214, 0.8109, 0.7134], ["Lu", 0.0786, 0.4862, 0.8115], ["O", 0.5137, 0.0139, 0.958], ["Lu", 0.8935, 0.1772, 0.8692], ["O", 0.6545, 0.4736, 0.7206], ["O", 0.6387, 0.5163, 0.9018], ["Lu", 0.7419, 0.937, 0.8144], ["Lu", 0.649, 0.6754, 0.8629], ["O", 0.4708, 0.5135, 0.7807], ["O", 0.1768, 0.509, 0.8998], ["O", 0.6716, 0.832, 0.9594], ["Lu", 0.381, 0.1692, 0.8698], ["Lu", 0.6837, 0.6687, 0.9369], ["O", 0.1289, 0.0099, 0.7813], ["O", 0.9807, 0.117, 0.7182], ["Lu", 0.8637, 0.5536, 0.7447], ["Lu", 0.1465, 0.1681, 0.6858], ["O", 0.6384, 0.3086, 0.6609], ["O", 0.9037, 0.472, 0.8368], ["O", 0.7073, 0.0441, 0.9006], ["Lu", 0.6832, 0.187, 0.9318], ["O", 0.5041, 0.6464, 0.7217], ["O", 0.8906, 0.0373, 0.7785], ["O", 0.6022, 0.3272, 0.8469], ["O", 0.9648, 0.4675, 0.6612], ["Lu", 0.1879, 0.6819, 0.8769], ["O", 0.0831, 0.3078, 0.8422], ["O", 0.2833, 0.1988, 0.8311], ["O", 0.1312, 0.4632, 0.7274], ["O", 0.9884, 0.984, 0.6623], ["Lu", 0.7872, 0.4673, 0.876], ["O", 0.0149, 0.5039, 0.961], ["O", 0.3281, 0.3038, 0.8992], ["O", 0.7038, 0.7173, 0.8131], ["O", 0.2554, 0.6022, 0.842], ["O", 0.8273, 0.153, 0.6615], ["Lu", 0.431, 0.6534, 0.8126], ["Lu", 0.0046, 0.667, 0.9413], ["O", 0.1685, 0.2714, 0.7687], ["Lu", 0.4852, 0.8031, 0.689], ["O", 0.0043, 0.6752, 0.8958], ["Lu", 0.4922, 0.3752, 0.8122], ["Lu", 0.7358, 0.2744, 0.8139], ["Lu", 0.6548, 0.6364, 0.6886], ["O", 0.1795, 0.8307, 0.9602], ["O", 0.8384, 0.6665, 0.9616], ["Lu", 0.1477, 0.5051, 0.682], ["Lu", 0.8119, 0.9874, 0.6886], ["O", 0.6613, 0.3385, 0.9579], ["Lu", 0.9652, 0.9381, 0.7489], ["Lu", 0.2766, 0.1516, 0.7491], ["O", 0.6447, 0.1359, 0.7756], ["Lu", 0.9542, 0.2469, 0.7511], ["O", 0.8242, 0.6595, 0.8558], ["Lu", 0.5201, 0.9449, 0.7544], ["Lu", 0.3272, 0.9755, 0.6895], ["O", 0.5067, 0.5057, 0.9593], ["Lu", 0.6449, 0.6861, 0.7616], ["Lu", 0.0332, 0.3635, 0.9314], ["O", 0.72, 0.1013, 0.8392], ["O", 0.5653, 0.8094, 0.8473], ["Lu", 0.2688, 0.9759, 0.8095], ["O", 0.4842, 0.9723, 0.663], ["O", 0.2608, 0.5802, 0.7802], ["O", 0.1877, 0.0059, 0.8983], ["O", 0.708, 0.4369, 0.7868], ["O", 0.4314, 0.2076, 0.7811], ["O", 0.1531, 0.3362, 0.6618], ["Lu", 0.0839, 0.1533, 0.8101], ["O", 0.0334, 0.6776, 0.7183], ["O", 0.3502, 0.8283, 0.7187], ["Lu", 0.9927, 0.8627, 0.8725], ["O", 0.0867, 0.8208, 0.8342], ["O", 0.1468, 0.9908, 0.7155], ["O", 0.4542, 0.15, 0.7203], ["O", 0.8532, 0.3342, 0.9004], ["Lu", 0.1912, 0.6937, 0.7513], ["Lu", 0.9945, 0.799, 0.6863], ["O", 0.3181, 0.1502, 0.6631], ["O", 0.0061, 0.1719, 0.9071], ["O", 0.8216, 0.6544, 0.6614], ["O", 0.655, 0.8089, 0.6624], ["O", 0.5055, 0.1675, 0.9068], ["O", 0.9257, 0.0058, 0.8449], ["O", 0.8192, 0.3351, 0.7297], ["O", 0.9945, 0.9971, 0.9576], ["O", 0.406, 0.0165, 0.8456], ["O", 0.8575, 0.7267, 0.7663], ["Lu", 0.7954, 0.3009, 0.6829], ["O", 0.9258, 0.2984, 0.7938], ["Lu", 0.486, 0.3202, 0.6881], ["Lu", 0.5375, 0.9625, 0.8692], ["Lu", 0.3396, 0.9743, 0.9306], ["O", 0.0135, 0.6009, 0.7808], ["O", 0.8437, 0.1759, 0.958], ["O", 0.4526, 0.5096, 0.8445], ["Lu", 0.2596, 0.4186, 0.8696], ["Lu", 0.6103, 0.2774, 0.7518], ["O", 0.3244, 0.6545, 0.661], ["Lu", 0.3124, 0.4658, 0.7465], ["O", 0.4959, 0.4826, 0.6615], ["O", 0.651, 0.9724, 0.7163], ["O", 0.168, 0.3201, 0.958]]}, "structure_after_r2scan": {"lattice_angstrom": [[9.567, 5.524, 0.0], [-9.567, 5.524, 0.0], [0.0, 0.0, 45.168]], "sites_fractional": [["Ga", 0.9906, 0.4949, 0.6202], ["Ga", 0.1659, 0.8319, 0.6208], ["Ga", 0.9961, 0.9955, 0.6214], ["Ga", 0.1629, 0.3347, 0.6209], ["Ga", 0.331, 0.6651, 0.6206], ["Ga", 0.3294, 0.1631, 0.6215], ["Ga", 0.4963, 0.4972, 0.621], ["Ga", 0.6626, 0.8282, 0.621], ["Ga", 0.4978, 0.9971, 0.6225], ["Ga", 0.6591, 0.3289, 0.6201], ["Ga", 0.8293, 0.6632, 0.621], ["Ga", 0.8308, 0.1634, 0.6203], ["N", 0.1613, 0.6622, 0.6072], ["N", 0.3327, 0.9992, 0.607], ["N", 0.163, 0.1656, 0.6079], ["N", 0.3309, 0.4985, 0.6067], ["N", 0.4981, 0.8315, 0.607], ["N", 0.4937, 0.3295, 0.6066], ["N", 0.6633, 0.6636, 0.6067], ["N", 0.8298, 0.9957, 0.6072], ["N", 0.6633, 0.1631, 0.607], ["N", 0.8265, 0.4963, 0.6065], ["N", 0.9977, 0.8307, 0.6069], ["N", 0.9959, 0.331, 0.6063], ["Ga", 0.166, 0.6661, 0.5639], ["Ga", 0.3338, 0.0002, 0.564], ["Ga", 0.1664, 0.1666, 0.5642], ["Ga", 0.3333, 0.4998, 0.5638], ["Ga", 0.5, 0.8335, 0.564], ["Ga", 0.499, 0.3328, 0.5637], ["Ga", 0.6663, 0.6663, 0.5638], ["Ga", 0.8329, 0.9993, 0.5639], ["Ga", 0.6658, 0.1658, 0.564], ["Ga", 0.8324, 0.4997, 0.5635], ["Ga", 0.9997, 0.833, 0.5639], ["Ga", 0.9997, 0.333, 0.5635], ["N", 0.0, 0.5, 0.5495], ["N", 0.1667, 0.8333, 0.5495], ["N", 0.0, 0.0, 0.5495], ["N", 0.1667, 0.3333, 0.5495], ["N", 0.3333, 0.6667, 0.5495], ["N", 0.3333, 0.1667, 0.5495], ["N", 0.5, 0.5, 0.5495], ["N", 0.6667, 0.8333, 0.5495], ["N", 0.5, 0.0, 0.5495], ["N", 0.6667, 0.3333, 0.5495], ["N", 0.8333, 0.6667, 0.5495], ["N", 0.8333, 0.1667, 0.5495], ["Ga", 0.0, 0.5, 0.5062], ["Ga", 0.1667, 0.8333, 0.5062], ["Ga", 0.0, 0.0, 0.5062], ["Ga", 0.1667, 0.3333, 0.5062], ["Ga", 0.3333, 0.6667, 0.5062], ["Ga", 0.3333, 0.1667, 0.5062], ["Ga", 0.5, 0.5, 0.5062], ["Ga", 0.6667, 0.8333, 0.5062], ["Ga", 0.5, 0.0, 0.5062], ["Ga", 0.6667, 0.3333, 0.5062], ["Ga", 0.8333, 0.6667, 0.5062], ["Ga", 0.8333, 0.1667, 0.5062], ["N", 0.1667, 0.6667, 0.492], ["N", 0.3333, 1.0, 0.492], ["N", 0.1667, 0.1667, 0.492], ["N", 0.3333, 0.5, 0.492], ["N", 0.5, 0.8333, 0.492], ["N", 0.5, 0.3333, 0.492], ["N", 0.6667, 0.6667, 0.492], ["N", 0.8333, 1.0, 0.492], ["N", 0.6667, 0.1667, 0.492], ["N", 0.8333, 0.5, 0.492], ["N", 0.0, 0.8333, 0.492], ["N", 1.0, 0.3333, 0.492], ["Ga", 0.1667, 0.6667, 0.4487], ["Ga", 0.3333, 1.0, 0.4487], ["Ga", 0.1667, 0.1667, 0.4487], ["Ga", 0.3333, 0.5, 0.4487], ["Ga", 0.5, 0.8333, 0.4487], ["Ga", 0.5, 0.3333, 0.4487], ["Ga", 0.6667, 0.6667, 0.4487], ["Ga", 0.8333, 1.0, 0.4487], ["Ga", 0.6667, 0.1667, 0.4487], ["Ga", 0.8333, 0.5, 0.4487], ["Ga", 0.0, 0.8333, 0.4487], ["Ga", 1.0, 0.3333, 0.4487], ["N", 0.0, 0.5, 0.4345], ["N", 0.1667, 0.8333, 0.4345], ["N", 0.0, 0.0, 0.4345], ["N", 0.1667, 0.3333, 0.4345], ["N", 0.3333, 0.6667, 0.4345], ["N", 0.3333, 0.1667, 0.4345], ["N", 0.5, 0.5, 0.4345], ["N", 0.6667, 0.8333, 0.4345], ["N", 0.5, 0.0, 0.4345], ["N", 0.6667, 0.3333, 0.4345], ["N", 0.8333, 0.6667, 0.4345], ["N", 0.8333, 0.1667, 0.4345], ["Ga", 0.0, 0.5, 0.3912], ["Ga", 0.1667, 0.8333, 0.3912], ["Ga", 0.0, 0.0, 0.3912], ["Ga", 0.1667, 0.3333, 0.3912], ["Ga", 0.3333, 0.6667, 0.3912], ["Ga", 0.3333, 0.1667, 0.3912], ["Ga", 0.5, 0.5, 0.3912], ["Ga", 0.6667, 0.8333, 0.3912], ["Ga", 0.5, 0.0, 0.3912], ["Ga", 0.6667, 0.3333, 0.3912], ["Ga", 0.8333, 0.6667, 0.3912], ["Ga", 0.8333, 0.1667, 0.3912], ["N", 0.1667, 0.6667, 0.377], ["N", 0.3333, 1.0, 0.377], ["N", 0.1667, 0.1667, 0.377], ["N", 0.3333, 0.5, 0.377], ["N", 0.5, 0.8333, 0.377], ["N", 0.5, 0.3333, 0.377], ["N", 0.6667, 0.6667, 0.377], ["N", 0.8333, 1.0, 0.377], ["N", 0.6667, 0.1667, 0.377], ["N", 0.8333, 0.5, 0.377], ["N", 0.0, 0.8333, 0.377], ["N", 1.0, 0.3333, 0.377], ["H", 0.3333, 1.0, 0.3544], ["H", 0.1667, 0.1667, 0.3544], ["H", 0.3333, 0.5, 0.3544], ["H", 0.5, 0.8333, 0.3544], ["H", 0.6667, 0.6667, 0.3544], ["H", 0.6667, 0.1667, 0.3544], ["H", 0.8333, 0.5, 0.3544], ["H", 0.0, 0.8333, 0.3544], ["H", 1.0, 0.3333, 0.3544], ["Ga", 0.0025, 0.4991, 0.0016], ["Ga", 0.174, 0.8403, 0.0012], ["Ga", 0.0027, 0.0014, 0.9982], ["Ga", 0.1695, 0.3319, 0.9985], ["Ga", 0.3358, 0.6689, 0.0072], ["Ga", 0.3371, 0.1688, 0.9987], ["Ga", 0.5036, 0.5032, 0.9997], ["Ga", 0.6708, 0.8371, 0.9997], ["Ga", 0.507, 0.0074, 0.9983], ["Ga", 0.6701, 0.3382, 0.9987], ["Ga", 0.8365, 0.6694, 0.0027], ["Ga", 0.8386, 0.1707, 0.9993], ["N", 0.1692, 0.6697, 0.0151], ["N", 0.3404, 0.005, 0.0142], ["N", 0.1702, 0.1669, 0.0137], ["N", 0.3352, 0.5009, 0.014], ["N", 0.5033, 0.8377, 0.0137], ["N", 0.5022, 0.3358, 0.0138], ["N", 0.6687, 0.6699, 0.0148], ["N", 0.837, 0.0033, 0.0138], ["N", 0.6724, 0.1719, 0.0137], ["N", 0.8366, 0.5015, 0.0148], ["N", 0.0054, 0.8375, 0.0145], ["N", 0.0054, 0.3346, 0.0144], ["Ga", 0.1654, 0.6671, 0.0585], ["Ga", 0.3349, 0.0016, 0.0571], ["Ga", 0.167, 0.1661, 0.0567], ["Ga", 0.3332, 0.4977, 0.0579], ["Ga", 0.5026, 0.8363, 0.0578], ["Ga", 0.5002, 0.3329, 0.0568], ["Ga", 0.6666, 0.667, 0.0576], ["Ga", 0.8346, 0.0011, 0.0569], ["Ga", 0.6678, 0.1679, 0.0567], ["Ga", 0.8327, 0.4992, 0.0576], ["Ga", 0.0008, 0.8349, 0.0575], ["Ga", 0.0005, 0.3325, 0.0573], ["N", 0.0, 0.5, 0.0717], ["N", 0.1667, 0.8333, 0.0717], ["N", 0.0, 0.0, 0.0717], ["N", 0.1667, 0.3333, 0.0717], ["N", 0.3333, 0.6667, 0.0717], ["N", 0.3333, 0.1667, 0.0717], ["N", 0.5, 0.5, 0.0717], ["N", 0.6667, 0.8333, 0.0717], ["N", 0.5, 0.0, 0.0717], ["N", 0.6667, 0.3333, 0.0717], ["N", 0.8333, 0.6667, 0.0717], ["N", 0.8333, 0.1667, 0.0717], ["Ga", 0.0, 0.5, 0.115], ["Ga", 0.1667, 0.8333, 0.115], ["Ga", 0.0, 0.0, 0.115], ["Ga", 0.1667, 0.3333, 0.115], ["Ga", 0.3333, 0.6667, 0.115], ["Ga", 0.3333, 0.1667, 0.115], ["Ga", 0.5, 0.5, 0.115], ["Ga", 0.6667, 0.8333, 0.115], ["Ga", 0.5, 0.0, 0.115], ["Ga", 0.6667, 0.3333, 0.115], ["Ga", 0.8333, 0.6667, 0.115], ["Ga", 0.8333, 0.1667, 0.115], ["N", 0.1667, 0.6667, 0.1292], ["N", 0.3333, 1.0, 0.1292], ["N", 0.1667, 0.1667, 0.1292], ["N", 0.3333, 0.5, 0.1292], ["N", 0.5, 0.8333, 0.1292], ["N", 0.5, 0.3333, 0.1292], ["N", 0.6667, 0.6667, 0.1292], ["N", 0.8333, 1.0, 0.1292], ["N", 0.6667, 0.1667, 0.1292], ["N", 0.8333, 0.5, 0.1292], ["N", 0.0, 0.8333, 0.1292], ["N", 1.0, 0.3333, 0.1292], ["Ga", 0.1667, 0.6667, 0.1725], ["Ga", 0.3333, 1.0, 0.1725], ["Ga", 0.1667, 0.1667, 0.1725], ["Ga", 0.3333, 0.5, 0.1725], ["Ga", 0.5, 0.8333, 0.1725], ["Ga", 0.5, 0.3333, 0.1725], ["Ga", 0.6667, 0.6667, 0.1725], ["Ga", 0.8333, 1.0, 0.1725], ["Ga", 0.6667, 0.1667, 0.1725], ["Ga", 0.8333, 0.5, 0.1725], ["Ga", 0.0, 0.8333, 0.1725], ["Ga", 1.0, 0.3333, 0.1725], ["N", 0.0, 0.5, 0.1867], ["N", 0.1667, 0.8333, 0.1867], ["N", 0.0, 0.0, 0.1867], ["N", 0.1667, 0.3333, 0.1867], ["N", 0.3333, 0.6667, 0.1867], ["N", 0.3333, 0.1667, 0.1867], ["N", 0.5, 0.5, 0.1867], ["N", 0.6667, 0.8333, 0.1867], ["N", 0.5, 0.0, 0.1867], ["N", 0.6667, 0.3333, 0.1867], ["N", 0.8333, 0.6667, 0.1867], ["N", 0.8333, 0.1667, 0.1867], ["Ga", 0.0, 0.5, 0.23], ["Ga", 0.1667, 0.8333, 0.23], ["Ga", 0.0, 0.0, 0.23], ["Ga", 0.1667, 0.3333, 0.23], ["Ga", 0.3333, 0.6667, 0.23], ["Ga", 0.3333, 0.1667, 0.23], ["Ga", 0.5, 0.5, 0.23], ["Ga", 0.6667, 0.8333, 0.23], ["Ga", 0.5, 0.0, 0.23], ["Ga", 0.6667, 0.3333, 0.23], ["Ga", 0.8333, 0.6667, 0.23], ["Ga", 0.8333, 0.1667, 0.23], ["N", 0.1667, 0.6667, 0.2442], ["N", 0.3333, 1.0, 0.2442], ["N", 0.1667, 0.1667, 0.2442], ["N", 0.3333, 0.5, 0.2442], ["N", 0.5, 0.8333, 0.2442], ["N", 0.5, 0.3333, 0.2442], ["N", 0.6667, 0.6667, 0.2442], ["N", 0.8333, 1.0, 0.2442], ["N", 0.6667, 0.1667, 0.2442], ["N", 0.8333, 0.5, 0.2442], ["N", 0.0, 0.8333, 0.2442], ["N", 1.0, 0.3333, 0.2442], ["H", 0.3333, 1.0, 0.2668], ["H", 0.1667, 0.1667, 0.2668], ["H", 0.3333, 0.5, 0.2668], ["H", 0.5, 0.8333, 0.2668], ["H", 0.6667, 0.6667, 0.2668], ["H", 0.6667, 0.1667, 0.2668], ["H", 0.8333, 0.5, 0.2668], ["H", 0.0, 0.8333, 0.2668], ["H", 1.0, 0.3333, 0.2668], ["O", 0.8016, 0.828, 0.9012], ["Lu", 0.5037, 0.3522, 0.9318], ["Lu", 0.8303, 0.9995, 0.9315], ["O", 0.5837, 0.8317, 0.7809], ["Lu", 0.1698, 0.1571, 0.9304], ["O", 0.3656, 0.8495, 0.8989], ["O", 0.3392, 0.1653, 0.9575], ["Lu", 0.8943, 0.6677, 0.8114], ["O", 0.1702, 0.8421, 0.6611], ["O", 0.3212, 0.3199, 0.7161], ["O", 0.3307, 0.8848, 0.7778], ["O", 0.8268, 0.8215, 0.7138], ["Lu", 0.0873, 0.4981, 0.8122], ["O", 0.5191, 0.0226, 0.9583], ["Lu", 0.9009, 0.1881, 0.8696], ["O", 0.6622, 0.4839, 0.7205], ["O", 0.646, 0.5242, 0.9021], ["Lu", 0.7518, 0.9473, 0.815], ["Lu", 0.6565, 0.6843, 0.8633], ["O", 0.4794, 0.5238, 0.781], ["O", 0.1873, 0.5158, 0.9005], ["O", 0.677, 0.8392, 0.9594], ["Lu", 0.3892, 0.1792, 0.8697], ["Lu", 0.6896, 0.6763, 0.9369], ["O", 0.1368, 0.0214, 0.7819], ["O", 0.985, 0.1284, 0.7184], ["Lu", 0.8726, 0.5637, 0.7446], ["Lu", 0.1515, 0.1792, 0.6863], ["O", 0.6415, 0.3141, 0.6609], ["O", 0.912, 0.4835, 0.8371], ["O", 0.714, 0.0528, 0.9009], ["Lu", 0.6898, 0.1949, 0.9318], ["O", 0.5096, 0.6578, 0.7218], ["O", 0.898, 0.0487, 0.7791], ["O", 0.6108, 0.336, 0.8475], ["O", 0.9657, 0.4713, 0.6613], ["Lu", 0.1962, 0.688, 0.8779], ["O", 0.0895, 0.3193, 0.8429], ["O", 0.2923, 0.2144, 0.8318], ["O", 0.1383, 0.4743, 0.7283], ["O", 0.9931, 0.9934, 0.6626], ["Lu", 0.797, 0.4778, 0.8765], ["O", 0.0196, 0.5104, 0.9611], ["O", 0.3353, 0.3118, 0.8998], ["O", 0.7103, 0.7269, 0.8137], ["O", 0.2646, 0.6121, 0.8427], ["O", 0.8287, 0.1588, 0.6613], ["Lu", 0.4404, 0.6638, 0.813], ["Lu", 0.0094, 0.6742, 0.9415], ["O", 0.1757, 0.2821, 0.7688], ["Lu", 0.4879, 0.8106, 0.6897], ["O", 0.0109, 0.6807, 0.896], ["Lu", 0.5028, 0.3866, 0.8126], ["Lu", 0.7452, 0.2847, 0.8143], ["Lu", 0.6608, 0.6468, 0.6893], ["O", 0.1859, 0.8368, 0.9604], ["O", 0.8433, 0.6736, 0.962], ["Lu", 0.1495, 0.5148, 0.6829], ["Lu", 0.8162, 0.9964, 0.6892], ["O", 0.6681, 0.3461, 0.9582], ["Lu", 0.9719, 0.9497, 0.7496], ["Lu", 0.2838, 0.1644, 0.7498], ["O", 0.6549, 0.1482, 0.7758], ["Lu", 0.9621, 0.2603, 0.7516], ["O", 0.8329, 0.6699, 0.8562], ["Lu", 0.5295, 0.9564, 0.755], ["Lu", 0.3328, 0.9866, 0.6903], ["O", 0.5128, 0.5126, 0.9595], ["Lu", 0.6531, 0.697, 0.7618], ["Lu", 0.041, 0.3719, 0.9315], ["O", 0.7273, 0.1107, 0.8395], ["O", 0.5731, 0.8193, 0.8479], ["Lu", 0.2755, 0.9835, 0.8097], ["O", 0.4853, 0.9783, 0.6629], ["O", 0.2696, 0.5912, 0.7808], ["O", 0.1953, 0.0128, 0.8987], ["O", 0.7155, 0.4471, 0.7874], ["O", 0.438, 0.2166, 0.7818], ["O", 0.1544, 0.3451, 0.6619], ["Lu", 0.0925, 0.1664, 0.8105], ["O", 0.0422, 0.6857, 0.718], ["O", 0.3561, 0.8402, 0.7193], ["Lu", 0.0011, 0.8739, 0.8723], ["O", 0.093, 0.8312, 0.8341], ["O", 0.1522, 0.0019, 0.716], ["O", 0.4607, 0.1618, 0.7206], ["O", 0.8621, 0.3431, 0.9009], ["Lu", 0.1996, 0.7029, 0.7519], ["Lu", 0.0001, 0.8093, 0.6872], ["O", 0.3228, 0.1603, 0.6632], ["O", 0.0119, 0.1794, 0.9075], ["O", 0.8279, 0.6659, 0.6616], ["O", 0.6585, 0.8176, 0.6626], ["O", 0.5115, 0.1745, 0.9072], ["O", 0.9355, 0.0163, 0.8453], ["O", 0.827, 0.3449, 0.7303], ["O", 0.0008, 0.0035, 0.9577], ["O", 0.4102, 0.024, 0.8461], ["O", 0.8657, 0.7376, 0.7664], ["Lu", 0.7964, 0.3049, 0.6836], ["O", 0.9364, 0.3092, 0.7946], ["Lu", 0.4915, 0.33, 0.6886], ["Lu", 0.5445, 0.9718, 0.8696], ["Lu", 0.3452, 0.9808, 0.9305], ["O", 0.0208, 0.611, 0.781], ["O", 0.8493, 0.1825, 0.9583], ["O", 0.461, 0.5192, 0.8447], ["Lu", 0.2686, 0.4256, 0.8697], ["Lu", 0.6169, 0.2886, 0.7523], ["O", 0.3266, 0.662, 0.6613], ["Lu", 0.3209, 0.4771, 0.7469], ["O", 0.5038, 0.4924, 0.6615], ["O", 0.6549, 0.9833, 0.716], ["O", 0.1729, 0.3259, 0.9584]]}, "definitions": "The barrier for holes is the channel's valence edge less the insulator's, and that for electrons is the insulator's conduction edge less the channel's. By our own rule, the glass's valence edge passes over one filled level for every 20 anions, which in oxides usually puts it 0.2 to 0.7 eV under the highest, and with nitrogen can put it further. Its conduction edge passes over up to as many empty levels that are spread over fewer than ten atoms.", "run_times": ["r²SCAN and HSE06 on the channel's crystal (4 atoms): 11 s on 16 vCPUs (Intel Xeon).", "melt, quench and vibrations of the glass with PET-MAD, 6 runs (100 atoms): 776 to 1,995 s each on 4 vCPUs (AMD EPYC, Intel Xeon).", "r²SCAN relaxation of the glass in the DFT code, 6 runs (100 atoms): 135 to 831 s each on 16 vCPUs (AMD EPYC).", "levels of the glass in the DFT code, once with HSE06 and twice with dielectric-dependent PBE0, 6 runs (100 atoms): 531 to 915 s each on 16 vCPUs (AMD EPYC, Intel Xeon).", "melt and quench of the insulator on the channel with PET-MAD, 10 runs (282 atoms): 927 to 1,490 s each on 16 vCPUs (AMD EPYC, Intel Xeon).", "r²SCAN relaxation of the stack in the DFT code, 10 runs (372 atoms): 522 to 784 s each on 16 vCPUs (AMD EPYC, Intel Xeon)."]}